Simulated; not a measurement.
{"material": "amorphous Sr₂Y₂O₅ on GaN", "family": "amorphous insulators on GaN and silicon carbide", "design": {"channel": "GaN", "host": "Y", "guest": "Sr", "share": 0.5, "nitrogen": 0}, "what": "one periodic stack of amorphous Sr₂Y₂O₅ and GaN(0001), with two interfaces", "formula": "Ga120Sr24Y24H18N120O69", "method": "Quenched from the melt with the learned potential PET-MAD, and partly relaxed in r²SCAN with the channel's inner planes held. The barriers use this stack's line-up, HSE06 edges for the channel, and dielectric-dependent PBE0 edges for the vibrating glass. The channel is two mirrored halves, whose backs are capped with hydrogen and face each other across a gap.", "check_against_measurements": {"summary": "Barriers for holes were compared with 18 photoemission values from three groups, mostly of simple oxides on GaN. A change of insulator within one group's values was 0.63 eV off, against 1.03 eV for predicting no change, but among the metal oxides alone it was hardly better than predicting no change. Barriers for electrons failed the same check (1.6 eV off, no better than no change), and oxynitrides, the interface's own dipole and the other properties are unchecked.", "properties": {"barrier for holes": {"bar": "missed, with an error in a change of 0.63 eV, where 0.5 was allowed and predicting no change gives 1.03", "least_change_taken_as_resolved": "0.65 eV"}}, "failed": {"barrier for electrons": "an error in a change of 1.63 eV, against a bar of 0.50 and 1.60 for predicting no change"}}, "known_limit": "Against 12 measured cases on GaN and SiC, ten of this method's conduction edges were within about 0.8 eV, as often high as low. MgO's was about 3 eV too low, and that of an oxide of Al and Ti 1.5 eV too high. So a change in the barrier for electrons between insulators was no better than predicting none.", "caveats": ["By our own rule, a cell is partly crystallised if its cations' strongest Bragg peak is over half a perfect crystal's. Glassy ones have 0.15 to 0.4 of it, and some lie between.", "The hybrid's gaps of these glasses can miss those of real films by about 2 eV either way. Silica's is 9.9 eV against a measured 8.9 (Afanas'ev and Stesmans, 2000), and MgO's barriers on GaN are 2.3 eV for holes and 0.1 for electrons, against a measured 1.2 and 2.8 (Supardan and colleagues, 2019)."], "quench_ps": 13.8, "partly_crystallised": false, "strongest_bragg_peak_of_the_cations": 0.306, "barriers_ev": {"electrons": 1.362, "holes": 0.591}, "r2scan_gap_at_one_k_point_ev": 2.189, "largest_force_left_ev_angstrom": 0.094, "structure_from_learned_potential": {"lattice_angstrom": [[9.567, 5.524, 0.0], [-9.567, 5.524, 0.0], [0.0, 0.0, 51.991]], "sites_fractional": [["Ga", 0.9998, 0.4979, 0.531], ["Ga", 0.1672, 0.8386, 0.5429], ["Ga", 0.0059, 0.0026, 0.5414], ["Ga", 0.1709, 0.3364, 0.5392], ["Ga", 0.333, 0.6648, 0.541], ["Ga", 0.3361, 0.1702, 0.5322], ["Ga", 0.5069, 0.5097, 0.5397], ["Ga", 0.6736, 0.8372, 0.5416], ["Ga", 0.5033, 0.0024, 0.5405], ["Ga", 0.6693, 0.3307, 0.5415], ["Ga", 0.8383, 0.666, 0.5419], ["Ga", 0.8339, 0.166, 0.54], ["N", 0.1676, 0.6697, 0.5282], ["N", 0.3343, 0.0005, 0.5276], ["N", 0.1689, 0.1693, 0.5263], ["N", 0.3375, 0.5034, 0.5269], ["N", 0.5009, 0.8325, 0.5285], ["N", 0.5056, 0.3382, 0.5279], ["N", 0.6757, 0.6722, 0.5276], ["N", 0.8391, 0.0026, 0.5278], ["N", 0.6678, 0.1678, 0.5271], ["N", 0.8313, 0.4972, 0.527], ["N", 0.0022, 0.8334, 0.5282], ["N", 0.0019, 0.3318, 0.5262], ["Ga", 0.1697, 0.6699, 0.4894], ["Ga", 0.3334, 0.9977, 0.4894], ["Ga", 0.1644, 0.1662, 0.4888], ["Ga", 0.3342, 0.5009, 0.4898], ["Ga", 0.501, 0.8331, 0.4906], ["Ga", 0.5029, 0.3363, 0.4893], ["Ga", 0.6687, 0.6688, 0.4903], ["Ga", 0.8338, 0.9995, 0.4904], ["Ga", 0.6668, 0.1668, 0.49], ["Ga", 0.8305, 0.5002, 0.4891], ["Ga", 0.0, 0.8332, 0.4908], ["Ga", 0.9997, 0.3304, 0.4886], ["N", 0.0, 0.5, 0.4774], ["N", 0.1667, 0.8333, 0.4774], ["N", 0.0, 0.0, 0.4774], ["N", 0.1667, 0.3333, 0.4774], ["N", 0.3333, 0.6667, 0.4774], ["N", 0.3333, 0.1667, 0.4774], ["N", 0.5, 0.5, 0.4774], ["N", 0.6667, 0.8333, 0.4774], ["N", 0.5, 0.0, 0.4774], ["N", 0.6667, 0.3333, 0.4774], ["N", 0.8333, 0.6667, 0.4774], ["N", 0.8333, 0.1667, 0.4774], ["Ga", 0.0, 0.5, 0.4398], ["Ga", 0.1667, 0.8333, 0.4398], ["Ga", 0.0, 0.0, 0.4398], ["Ga", 0.1667, 0.3333, 0.4398], ["Ga", 0.3333, 0.6667, 0.4398], ["Ga", 0.3333, 0.1667, 0.4398], ["Ga", 0.5, 0.5, 0.4398], ["Ga", 0.6667, 0.8333, 0.4398], ["Ga", 0.5, 0.0, 0.4398], ["Ga", 0.6667, 0.3333, 0.4398], ["Ga", 0.8333, 0.6667, 0.4398], ["Ga", 0.8333, 0.1667, 0.4398], ["N", 0.1667, 0.6667, 0.4274], ["N", 0.3333, 1.0, 0.4274], ["N", 0.1667, 0.1667, 0.4274], ["N", 0.3333, 0.5, 0.4274], ["N", 0.5, 0.8333, 0.4274], ["N", 0.5, 0.3333, 0.4274], ["N", 0.6667, 0.6667, 0.4274], ["N", 0.8333, 1.0, 0.4274], ["N", 0.6667, 0.1667, 0.4274], ["N", 0.8333, 0.5, 0.4274], ["N", 0.0, 0.8333, 0.4274], ["N", 1.0, 0.3333, 0.4274], ["Ga", 0.1667, 0.6667, 0.3898], ["Ga", 0.3333, 1.0, 0.3898], ["Ga", 0.1667, 0.1667, 0.3898], ["Ga", 0.3333, 0.5, 0.3898], ["Ga", 0.5, 0.8333, 0.3898], ["Ga", 0.5, 0.3333, 0.3898], ["Ga", 0.6667, 0.6667, 0.3898], ["Ga", 0.8333, 1.0, 0.3898], ["Ga", 0.6667, 0.1667, 0.3898], ["Ga", 0.8333, 0.5, 0.3898], ["Ga", 0.0, 0.8333, 0.3898], ["Ga", 1.0, 0.3333, 0.3898], ["N", 0.0, 0.5, 0.3775], ["N", 0.1667, 0.8333, 0.3775], ["N", 0.0, 0.0, 0.3775], ["N", 0.1667, 0.3333, 0.3775], ["N", 0.3333, 0.6667, 0.3775], ["N", 0.3333, 0.1667, 0.3775], ["N", 0.5, 0.5, 0.3775], ["N", 0.6667, 0.8333, 0.3775], ["N", 0.5, 0.0, 0.3775], ["N", 0.6667, 0.3333, 0.3775], ["N", 0.8333, 0.6667, 0.3775], ["N", 0.8333, 0.1667, 0.3775], ["Ga", 0.0, 0.5, 0.3398], ["Ga", 0.1667, 0.8333, 0.3398], ["Ga", 0.0, 0.0, 0.3398], ["Ga", 0.1667, 0.3333, 0.3398], ["Ga", 0.3333, 0.6667, 0.3398], ["Ga", 0.3333, 0.1667, 0.3398], ["Ga", 0.5, 0.5, 0.3398], ["Ga", 0.6667, 0.8333, 0.3398], ["Ga", 0.5, 0.0, 0.3398], ["Ga", 0.6667, 0.3333, 0.3398], ["Ga", 0.8333, 0.6667, 0.3398], ["Ga", 0.8333, 0.1667, 0.3398], ["N", 0.1667, 0.6667, 0.3275], ["N", 0.3333, 1.0, 0.3275], ["N", 0.1667, 0.1667, 0.3275], ["N", 0.3333, 0.5, 0.3275], ["N", 0.5, 0.8333, 0.3275], ["N", 0.5, 0.3333, 0.3275], ["N", 0.6667, 0.6667, 0.3275], ["N", 0.8333, 1.0, 0.3275], ["N", 0.6667, 0.1667, 0.3275], ["N", 0.8333, 0.5, 0.3275], ["N", 0.0, 0.8333, 0.3275], ["N", 1.0, 0.3333, 0.3275], ["H", 0.3333, 1.0, 0.3079], ["H", 0.1667, 0.1667, 0.3079], ["H", 0.3333, 0.5, 0.3079], ["H", 0.5, 0.8333, 0.3079], ["H", 0.6667, 0.6667, 0.3079], ["H", 0.6667, 0.1667, 0.3079], ["H", 0.8333, 0.5, 0.3079], ["H", 0.0, 0.8333, 0.3079], ["H", 1.0, 0.3333, 0.3079], ["Ga", 0.0069, 0.4961, 0.9981], ["Ga", 0.1595, 0.8219, 0.0005], ["Ga", 0.0009, 0.9982, 0.9985], ["Ga", 0.1608, 0.3333, 0.0063], ["Ga", 0.3344, 0.6719, 0.9974], ["Ga", 0.3306, 0.1689, 0.9998], ["Ga", 0.497, 0.4895, 0.9973], ["Ga", 0.6671, 0.8329, 0.9987], ["Ga", 0.4852, 0.0041, 0.9998], ["Ga", 0.6709, 0.3338, 0.9991], ["Ga", 0.8317, 0.6631, 0.0063], ["Ga", 0.8207, 0.1534, 0.999], ["N", 0.1686, 0.6615, 0.0128], ["N", 0.3193, 0.9969, 0.0131], ["N", 0.1627, 0.1664, 0.0129], ["N", 0.3334, 0.5011, 0.0108], ["N", 0.5004, 0.8384, 0.011], ["N", 0.5015, 0.3312, 0.0122], ["N", 0.6612, 0.661, 0.0115], ["N", 0.834, 0.9946, 0.012], ["N", 0.6604, 0.163, 0.0124], ["N", 0.8409, 0.5003, 0.0123], ["N", 0.9971, 0.8319, 0.0129], ["N", 0.9883, 0.3223, 0.0129], ["Ga", 0.1673, 0.6658, 0.0497], ["Ga", 0.3321, 0.9997, 0.0501], ["Ga", 0.1663, 0.165, 0.0505], ["Ga", 0.3354, 0.5026, 0.0497], ["Ga", 0.5001, 0.8346, 0.049], ["Ga", 0.5005, 0.3332, 0.0495], ["Ga", 0.6643, 0.6662, 0.05], ["Ga", 0.8337, 0.9996, 0.0494], ["Ga", 0.6656, 0.1658, 0.0496], ["Ga", 0.8345, 0.4981, 0.0502], ["Ga", 0.0015, 0.8349, 0.0506], ["Ga", 0.9965, 0.3318, 0.0505], ["N", 0.0, 0.5, 0.0623], ["N", 0.1667, 0.8333, 0.0623], ["N", 0.0, 0.0, 0.0623], ["N", 0.1667, 0.3333, 0.0623], ["N", 0.3333, 0.6667, 0.0623], ["N", 0.3333, 0.1667, 0.0623], ["N", 0.5, 0.5, 0.0623], ["N", 0.6667, 0.8333, 0.0623], ["N", 0.5, 0.0, 0.0623], ["N", 0.6667, 0.3333, 0.0623], ["N", 0.8333, 0.6667, 0.0623], ["N", 0.8333, 0.1667, 0.0623], ["Ga", 0.0, 0.5, 0.0999], ["Ga", 0.1667, 0.8333, 0.0999], ["Ga", 0.0, 0.0, 0.0999], ["Ga", 0.1667, 0.3333, 0.0999], ["Ga", 0.3333, 0.6667, 0.0999], ["Ga", 0.3333, 0.1667, 0.0999], ["Ga", 0.5, 0.5, 0.0999], ["Ga", 0.6667, 0.8333, 0.0999], ["Ga", 0.5, 0.0, 0.0999], ["Ga", 0.6667, 0.3333, 0.0999], ["Ga", 0.8333, 0.6667, 0.0999], ["Ga", 0.8333, 0.1667, 0.0999], ["N", 0.1667, 0.6667, 0.1122], ["N", 0.3333, 1.0, 0.1122], ["N", 0.1667, 0.1667, 0.1122], ["N", 0.3333, 0.5, 0.1122], ["N", 0.5, 0.8333, 0.1122], ["N", 0.5, 0.3333, 0.1122], ["N", 0.6667, 0.6667, 0.1122], ["N", 0.8333, 1.0, 0.1122], ["N", 0.6667, 0.1667, 0.1122], ["N", 0.8333, 0.5, 0.1122], ["N", 0.0, 0.8333, 0.1122], ["N", 1.0, 0.3333, 0.1122], ["Ga", 0.1667, 0.6667, 0.1499], ["Ga", 0.3333, 1.0, 0.1499], ["Ga", 0.1667, 0.1667, 0.1499], ["Ga", 0.3333, 0.5, 0.1499], ["Ga", 0.5, 0.8333, 0.1499], ["Ga", 0.5, 0.3333, 0.1499], ["Ga", 0.6667, 0.6667, 0.1499], ["Ga", 0.8333, 1.0, 0.1499], ["Ga", 0.6667, 0.1667, 0.1499], ["Ga", 0.8333, 0.5, 0.1499], ["Ga", 0.0, 0.8333, 0.1499], ["Ga", 1.0, 0.3333, 0.1499], ["N", 0.0, 0.5, 0.1622], ["N", 0.1667, 0.8333, 0.1622], ["N", 0.0, 0.0, 0.1622], ["N", 0.1667, 0.3333, 0.1622], ["N", 0.3333, 0.6667, 0.1622], ["N", 0.3333, 0.1667, 0.1622], ["N", 0.5, 0.5, 0.1622], ["N", 0.6667, 0.8333, 0.1622], ["N", 0.5, 0.0, 0.1622], ["N", 0.6667, 0.3333, 0.1622], ["N", 0.8333, 0.6667, 0.1622], ["N", 0.8333, 0.1667, 0.1622], ["Ga", 0.0, 0.5, 0.1998], ["Ga", 0.1667, 0.8333, 0.1998], ["Ga", 0.0, 0.0, 0.1998], ["Ga", 0.1667, 0.3333, 0.1998], ["Ga", 0.3333, 0.6667, 0.1998], ["Ga", 0.3333, 0.1667, 0.1998], ["Ga", 0.5, 0.5, 0.1998], ["Ga", 0.6667, 0.8333, 0.1998], ["Ga", 0.5, 0.0, 0.1998], ["Ga", 0.6667, 0.3333, 0.1998], ["Ga", 0.8333, 0.6667, 0.1998], ["Ga", 0.8333, 0.1667, 0.1998], ["N", 0.1667, 0.6667, 0.2121], ["N", 0.3333, 1.0, 0.2121], ["N", 0.1667, 0.1667, 0.2121], ["N", 0.3333, 0.5, 0.2121], ["N", 0.5, 0.8333, 0.2121], ["N", 0.5, 0.3333, 0.2121], ["N", 0.6667, 0.6667, 0.2121], ["N", 0.8333, 1.0, 0.2121], ["N", 0.6667, 0.1667, 0.2121], ["N", 0.8333, 0.5, 0.2121], ["N", 0.0, 0.8333, 0.2121], ["N", 1.0, 0.3333, 0.2121], ["H", 0.3333, 1.0, 0.2317], ["H", 0.1667, 0.1667, 0.2317], ["H", 0.3333, 0.5, 0.2317], ["H", 0.5, 0.8333, 0.2317], ["H", 0.6667, 0.6667, 0.2317], ["H", 0.6667, 0.1667, 0.2317], ["H", 0.8333, 0.5, 0.2317], ["H", 0.0, 0.8333, 0.2317], ["H", 1.0, 0.3333, 0.2317], ["O", 0.0298, 0.0017, 0.6308], ["Y", 0.4998, 0.8296, 0.5961], ["O", 0.6028, 0.1627, 0.7003], ["O", 0.2784, 0.2706, 0.7881], ["O", 0.2061, 0.7907, 0.7951], ["O", 0.5342, 0.8394, 0.6838], ["Y", 0.2252, 0.9925, 0.8797], ["O", 0.8361, 0.1847, 0.5743], ["O", 0.5448, 0.9817, 0.6271], ["O", 0.1321, 0.7867, 0.9662], ["O", 0.1949, 0.4995, 0.7448], ["O", 0.3757, 0.9456, 0.8591], ["O", 0.9198, 0.3577, 0.7801], ["Sr", 0.2176, 0.646, 0.8427], ["Y", 0.5107, 0.6048, 0.8786], ["Y", 0.5626, 0.9652, 0.8802], ["O", 0.9967, 0.2115, 0.918], ["O", 0.6817, 0.8523, 0.5768], ["Sr", 0.106, 0.6108, 0.713], ["O", 0.5111, 0.4292, 0.6865], ["O", 0.944, 0.4999, 0.9042], ["Y", 0.2023, 0.9792, 0.9465], ["O", 0.1194, 0.8283, 0.9079], ["O", 0.8501, 0.2472, 0.6314], ["Sr", 0.0033, 0.1836, 0.6032], ["Y", 0.6934, 0.402, 0.6978], ["Sr", 0.8567, 0.8283, 0.6014], ["Y", 0.8131, 0.897, 0.8562], ["Y", 0.6928, 0.9338, 0.7156], ["O", 0.7911, 0.8132, 0.8193], ["O", 0.1351, 0.6447, 0.6393], ["Sr", 0.4417, 0.6477, 0.7604], ["Sr", 0.0143, 0.8179, 0.8175], ["O", 0.7576, 0.6235, 0.6334], ["Sr", 0.0693, 0.2395, 0.7629], ["O", 0.6574, 0.7568, 0.7352], ["O", 0.453, 0.6661, 0.6273], ["Y", 0.3702, 0.0773, 0.7042], ["O", 0.803, 0.0873, 0.7476], ["Sr", 0.6496, 0.6813, 0.6738], ["O", 0.4877, 0.4762, 0.9623], ["Y", 0.9345, 0.6672, 0.8849], ["O", 0.7834, 0.1112, 0.9646], ["Sr", 0.8661, 0.9841, 0.9344], ["O", 0.953, 0.1202, 0.8009], ["O", 0.323, 0.1929, 0.7339], ["Y", 0.7954, 0.9292, 0.7819], ["Sr", 0.4472, 0.9498, 0.8071], ["O", 0.2556, 0.0849, 0.6717], ["Y", 0.2272, 0.3515, 0.8225], ["O", 0.0526, 0.4684, 0.966], ["Sr", 0.8598, 0.2398, 0.8212], ["Y", 0.6837, 0.1717, 0.6001], ["O", 0.1794, 0.3749, 0.6284], ["Sr", 0.1494, 0.8913, 0.7556], ["O", 0.8453, 0.6378, 0.5765], ["O", 0.6703, 0.8266, 0.9633], ["O", 0.0273, 0.9949, 0.9636], ["O", 0.6837, 0.3965, 0.7397], ["Sr", 0.6904, 0.0775, 0.6635], ["Y", 0.7809, 0.6422, 0.7451], ["O", 0.6179, 0.1146, 0.9142], ["O", 0.0125, 0.6577, 0.8484], ["Y", 0.3596, 0.73, 0.657], ["Sr", 0.9432, 0.2994, 0.8826], ["O", 0.5248, 0.535, 0.5743], ["Sr", 0.3401, 0.3176, 0.6533], ["O", 0.8113, 0.6377, 0.7016], ["O", 0.2481, 0.553, 0.6815], ["O", 0.5087, 0.0111, 0.5753], ["O", 0.4411, 0.0199, 0.9649], ["Sr", 0.2248, 0.2979, 0.9335], ["O", 0.8245, 0.9469, 0.6844], ["Y", 0.4997, 0.6498, 0.9421], ["O", 0.2443, 0.8657, 0.7159], ["Sr", 0.9505, 0.6681, 0.6608], ["O", 0.539, 0.7784, 0.8556], ["O", 0.5695, 0.8431, 0.7892], ["O", 0.3652, 0.7021, 0.9622], ["O", 0.4244, 0.3253, 0.6119], ["Y", 0.6432, 0.4818, 0.6], ["Sr", 0.5489, 0.6409, 0.815], ["Y", 0.3365, 0.4763, 0.599], ["O", 0.313, 0.1829, 0.9654], ["O", 0.1721, 0.342, 0.5734], ["Sr", 0.5168, 0.2643, 0.9384], ["O", 0.7047, 0.3542, 0.9654], ["Sr", 0.8603, 0.321, 0.9397], ["O", 0.3147, 0.6524, 0.5766], ["Y", 0.4636, 0.3049, 0.767], ["Y", 0.5805, 0.9712, 0.946], ["O", 0.2736, 0.5473, 0.8027], ["Y", 0.0392, 0.0464, 0.6708], ["Y", 0.7366, 0.2448, 0.7562], ["O", 0.0713, 0.3814, 0.8434], ["O", 0.6688, 0.3306, 0.5771], ["O", 0.5735, 0.533, 0.772], ["Sr", 0.2357, 0.0461, 0.6026], ["O", 0.0339, 0.946, 0.8592], ["O", 0.0394, 0.0174, 0.5755], ["Y", 0.0522, 0.4039, 0.6573], ["O", 0.3688, 0.5171, 0.9106], ["O", 0.5717, 0.8322, 0.9124], ["Sr", 0.158, 0.6462, 0.9348], ["O", 0.9062, 0.4522, 0.6812], ["Y", 0.1037, 0.5657, 0.7773], ["Sr", 0.0829, 0.6175, 0.5942], ["O", 0.7671, 0.0758, 0.8603], ["O", 0.4079, 0.4623, 0.8468], ["O", 0.2891, 0.1316, 0.9122], ["O", 0.5576, 0.1703, 0.7812], ["O", 0.745, 0.6999, 0.8809], ["O", 0.1784, 0.841, 0.5777], ["Sr", 0.2916, 0.3991, 0.7091], ["O", 0.9204, 0.844, 0.7668], ["O", 0.9974, 0.639, 0.7517], ["O", 0.102, 0.2565, 0.6801]]}, "structure_after_r2scan": {"lattice_angstrom": [[9.567, 5.524, 0.0], [-9.567, 5.524, 0.0], [0.0, 0.0, 51.991]], "sites_fractional": [["Ga", 1.0, 0.4983, 0.5314], ["Ga", 0.167, 0.8384, 0.5429], ["Ga", 0.0063, 0.0036, 0.5415], ["Ga", 0.1715, 0.3377, 0.5396], ["Ga", 0.3344, 0.6658, 0.5412], ["Ga", 0.3365, 0.1707, 0.5325], ["Ga", 0.5069, 0.51, 0.5396], ["Ga", 0.6745, 0.8375, 0.5416], ["Ga", 0.5042, 0.0034, 0.5407], ["Ga", 0.6701, 0.3317, 0.5414], ["Ga", 0.8382, 0.6669, 0.5418], ["Ga", 0.8346, 0.1663, 0.5402], ["N", 0.1683, 0.67, 0.5282], ["N", 0.3349, 0.001, 0.5277], ["N", 0.1696, 0.1707, 0.5265], ["N", 0.3378, 0.5041, 0.5269], ["N", 0.5022, 0.8338, 0.5286], ["N", 0.5062, 0.3387, 0.5279], ["N", 0.6757, 0.6727, 0.5275], ["N", 0.8395, 0.003, 0.5278], ["N", 0.6688, 0.1686, 0.5272], ["N", 0.8321, 0.4983, 0.527], ["N", 0.0028, 0.8345, 0.5282], ["N", 0.0023, 0.3324, 0.5264], ["Ga", 0.1698, 0.67, 0.4897], ["Ga", 0.3336, 0.9978, 0.4896], ["Ga", 0.1645, 0.1664, 0.4891], ["Ga", 0.3342, 0.501, 0.49], ["Ga", 0.5013, 0.8333, 0.4908], ["Ga", 0.503, 0.3364, 0.4895], ["Ga", 0.6688, 0.669, 0.4904], ["Ga", 0.8338, 0.9996, 0.4905], ["Ga", 0.667, 0.1668, 0.4902], ["Ga", 0.8306, 0.5003, 0.4893], ["Ga", 1.0, 0.8334, 0.4909], ["Ga", 0.9997, 0.3305, 0.4889], ["N", 0.0, 0.5, 0.4774], ["N", 0.1667, 0.8333, 0.4774], ["N", 0.0, 0.0, 0.4774], ["N", 0.1667, 0.3333, 0.4774], ["N", 0.3333, 0.6667, 0.4774], ["N", 0.3333, 0.1667, 0.4774], ["N", 0.5, 0.5, 0.4774], ["N", 0.6667, 0.8333, 0.4774], ["N", 0.5, 0.0, 0.4774], ["N", 0.6667, 0.3333, 0.4774], ["N", 0.8333, 0.6667, 0.4774], ["N", 0.8333, 0.1667, 0.4774], ["Ga", 0.0, 0.5, 0.4398], ["Ga", 0.1667, 0.8333, 0.4398], ["Ga", 0.0, 0.0, 0.4398], ["Ga", 0.1667, 0.3333, 0.4398], ["Ga", 0.3333, 0.6667, 0.4398], ["Ga", 0.3333, 0.1667, 0.4398], ["Ga", 0.5, 0.5, 0.4398], ["Ga", 0.6667, 0.8333, 0.4398], ["Ga", 0.5, 0.0, 0.4398], ["Ga", 0.6667, 0.3333, 0.4398], ["Ga", 0.8333, 0.6667, 0.4398], ["Ga", 0.8333, 0.1667, 0.4398], ["N", 0.1667, 0.6667, 0.4274], ["N", 0.3333, 1.0, 0.4274], ["N", 0.1667, 0.1667, 0.4274], ["N", 0.3333, 0.5, 0.4274], ["N", 0.5, 0.8333, 0.4274], ["N", 0.5, 0.3333, 0.4274], ["N", 0.6667, 0.6667, 0.4274], ["N", 0.8333, 1.0, 0.4274], ["N", 0.6667, 0.1667, 0.4274], ["N", 0.8333, 0.5, 0.4274], ["N", 0.0, 0.8333, 0.4274], ["N", 1.0, 0.3333, 0.4274], ["Ga", 0.1667, 0.6667, 0.3898], ["Ga", 0.3333, 1.0, 0.3898], ["Ga", 0.1667, 0.1667, 0.3898], ["Ga", 0.3333, 0.5, 0.3898], ["Ga", 0.5, 0.8333, 0.3898], ["Ga", 0.5, 0.3333, 0.3898], ["Ga", 0.6667, 0.6667, 0.3898], ["Ga", 0.8333, 1.0, 0.3898], ["Ga", 0.6667, 0.1667, 0.3898], ["Ga", 0.8333, 0.5, 0.3898], ["Ga", 0.0, 0.8333, 0.3898], ["Ga", 1.0, 0.3333, 0.3898], ["N", 0.0, 0.5, 0.3775], ["N", 0.1667, 0.8333, 0.3775], ["N", 0.0, 0.0, 0.3775], ["N", 0.1667, 0.3333, 0.3775], ["N", 0.3333, 0.6667, 0.3775], ["N", 0.3333, 0.1667, 0.3775], ["N", 0.5, 0.5, 0.3775], ["N", 0.6667, 0.8333, 0.3775], ["N", 0.5, 0.0, 0.3775], ["N", 0.6667, 0.3333, 0.3775], ["N", 0.8333, 0.6667, 0.3775], ["N", 0.8333, 0.1667, 0.3775], ["Ga", 0.0, 0.5, 0.3398], ["Ga", 0.1667, 0.8333, 0.3398], ["Ga", 0.0, 0.0, 0.3398], ["Ga", 0.1667, 0.3333, 0.3398], ["Ga", 0.3333, 0.6667, 0.3398], ["Ga", 0.3333, 0.1667, 0.3398], ["Ga", 0.5, 0.5, 0.3398], ["Ga", 0.6667, 0.8333, 0.3398], ["Ga", 0.5, 0.0, 0.3398], ["Ga", 0.6667, 0.3333, 0.3398], ["Ga", 0.8333, 0.6667, 0.3398], ["Ga", 0.8333, 0.1667, 0.3398], ["N", 0.1667, 0.6667, 0.3275], ["N", 0.3333, 1.0, 0.3275], ["N", 0.1667, 0.1667, 0.3275], ["N", 0.3333, 0.5, 0.3275], ["N", 0.5, 0.8333, 0.3275], ["N", 0.5, 0.3333, 0.3275], ["N", 0.6667, 0.6667, 0.3275], ["N", 0.8333, 1.0, 0.3275], ["N", 0.6667, 0.1667, 0.3275], ["N", 0.8333, 0.5, 0.3275], ["N", 0.0, 0.8333, 0.3275], ["N", 1.0, 0.3333, 0.3275], ["H", 0.3333, 1.0, 0.3079], ["H", 0.1667, 0.1667, 0.3079], ["H", 0.3333, 0.5, 0.3079], ["H", 0.5, 0.8333, 0.3079], ["H", 0.6667, 0.6667, 0.3079], ["H", 0.6667, 0.1667, 0.3079], ["H", 0.8333, 0.5, 0.3079], ["H", 0.0, 0.8333, 0.3079], ["H", 1.0, 0.3333, 0.3079], ["Ga", 0.0031, 0.4959, 0.9984], ["Ga", 0.1582, 0.8232, 0.0004], ["Ga", 0.0032, 0.0008, 0.9979], ["Ga", 0.1605, 0.3332, 0.0067], ["Ga", 0.3309, 0.6672, 0.9978], ["Ga", 0.3336, 0.1726, 0.9997], ["Ga", 0.4993, 0.4941, 0.9994], ["Ga", 0.6664, 0.8349, 0.9982], ["Ga", 0.4835, 0.9997, 0.9991], ["Ga", 0.6659, 0.3317, 0.9982], ["Ga", 0.8318, 0.6648, 0.006], ["Ga", 0.8211, 0.1556, 0.9984], ["N", 0.1664, 0.662, 0.0127], ["N", 0.3205, 0.9983, 0.0127], ["N", 0.1643, 0.1672, 0.0128], ["N", 0.3324, 0.5002, 0.0118], ["N", 0.4982, 0.8356, 0.0108], ["N", 0.5019, 0.3328, 0.0129], ["N", 0.6638, 0.6663, 0.012], ["N", 0.8347, 0.9966, 0.0114], ["N", 0.6585, 0.1616, 0.0117], ["N", 0.8362, 0.499, 0.0119], ["N", 0.9965, 0.8338, 0.0129], ["N", 0.9885, 0.3231, 0.0129], ["Ga", 0.1672, 0.6661, 0.0496], ["Ga", 0.3322, 1.0, 0.0497], ["Ga", 0.1665, 0.1649, 0.0504], ["Ga", 0.3349, 0.5023, 0.05], ["Ga", 0.4998, 0.8344, 0.0487], ["Ga", 0.5007, 0.333, 0.0497], ["Ga", 0.6651, 0.6673, 0.0501], ["Ga", 0.8338, 0.9998, 0.0489], ["Ga", 0.6651, 0.1656, 0.0491], ["Ga", 0.8337, 0.4979, 0.0499], ["Ga", 0.0012, 0.8352, 0.0504], ["Ga", 0.9962, 0.3316, 0.0504], ["N", 0.0, 0.5, 0.0623], ["N", 0.1667, 0.8333, 0.0623], ["N", 0.0, 0.0, 0.0623], ["N", 0.1667, 0.3333, 0.0623], ["N", 0.3333, 0.6667, 0.0623], ["N", 0.3333, 0.1667, 0.0623], ["N", 0.5, 0.5, 0.0623], ["N", 0.6667, 0.8333, 0.0623], ["N", 0.5, 0.0, 0.0623], ["N", 0.6667, 0.3333, 0.0623], ["N", 0.8333, 0.6667, 0.0623], ["N", 0.8333, 0.1667, 0.0623], ["Ga", 0.0, 0.5, 0.0999], ["Ga", 0.1667, 0.8333, 0.0999], ["Ga", 0.0, 0.0, 0.0999], ["Ga", 0.1667, 0.3333, 0.0999], ["Ga", 0.3333, 0.6667, 0.0999], ["Ga", 0.3333, 0.1667, 0.0999], ["Ga", 0.5, 0.5, 0.0999], ["Ga", 0.6667, 0.8333, 0.0999], ["Ga", 0.5, 0.0, 0.0999], ["Ga", 0.6667, 0.3333, 0.0999], ["Ga", 0.8333, 0.6667, 0.0999], ["Ga", 0.8333, 0.1667, 0.0999], ["N", 0.1667, 0.6667, 0.1122], ["N", 0.3333, 1.0, 0.1122], ["N", 0.1667, 0.1667, 0.1122], ["N", 0.3333, 0.5, 0.1122], ["N", 0.5, 0.8333, 0.1122], ["N", 0.5, 0.3333, 0.1122], ["N", 0.6667, 0.6667, 0.1122], ["N", 0.8333, 1.0, 0.1122], ["N", 0.6667, 0.1667, 0.1122], ["N", 0.8333, 0.5, 0.1122], ["N", 0.0, 0.8333, 0.1122], ["N", 1.0, 0.3333, 0.1122], ["Ga", 0.1667, 0.6667, 0.1499], ["Ga", 0.3333, 1.0, 0.1499], ["Ga", 0.1667, 0.1667, 0.1499], ["Ga", 0.3333, 0.5, 0.1499], ["Ga", 0.5, 0.8333, 0.1499], ["Ga", 0.5, 0.3333, 0.1499], ["Ga", 0.6667, 0.6667, 0.1499], ["Ga", 0.8333, 1.0, 0.1499], ["Ga", 0.6667, 0.1667, 0.1499], ["Ga", 0.8333, 0.5, 0.1499], ["Ga", 0.0, 0.8333, 0.1499], ["Ga", 1.0, 0.3333, 0.1499], ["N", 0.0, 0.5, 0.1622], ["N", 0.1667, 0.8333, 0.1622], ["N", 0.0, 0.0, 0.1622], ["N", 0.1667, 0.3333, 0.1622], ["N", 0.3333, 0.6667, 0.1622], ["N", 0.3333, 0.1667, 0.1622], ["N", 0.5, 0.5, 0.1622], ["N", 0.6667, 0.8333, 0.1622], ["N", 0.5, 0.0, 0.1622], ["N", 0.6667, 0.3333, 0.1622], ["N", 0.8333, 0.6667, 0.1622], ["N", 0.8333, 0.1667, 0.1622], ["Ga", 0.0, 0.5, 0.1998], ["Ga", 0.1667, 0.8333, 0.1998], ["Ga", 0.0, 0.0, 0.1998], ["Ga", 0.1667, 0.3333, 0.1998], ["Ga", 0.3333, 0.6667, 0.1998], ["Ga", 0.3333, 0.1667, 0.1998], ["Ga", 0.5, 0.5, 0.1998], ["Ga", 0.6667, 0.8333, 0.1998], ["Ga", 0.5, 0.0, 0.1998], ["Ga", 0.6667, 0.3333, 0.1998], ["Ga", 0.8333, 0.6667, 0.1998], ["Ga", 0.8333, 0.1667, 0.1998], ["N", 0.1667, 0.6667, 0.2121], ["N", 0.3333, 1.0, 0.2121], ["N", 0.1667, 0.1667, 0.2121], ["N", 0.3333, 0.5, 0.2121], ["N", 0.5, 0.8333, 0.2121], ["N", 0.5, 0.3333, 0.2121], ["N", 0.6667, 0.6667, 0.2121], ["N", 0.8333, 1.0, 0.2121], ["N", 0.6667, 0.1667, 0.2121], ["N", 0.8333, 0.5, 0.2121], ["N", 0.0, 0.8333, 0.2121], ["N", 1.0, 0.3333, 0.2121], ["H", 0.3333, 1.0, 0.2317], ["H", 0.1667, 0.1667, 0.2317], ["H", 0.3333, 0.5, 0.2317], ["H", 0.5, 0.8333, 0.2317], ["H", 0.6667, 0.6667, 0.2317], ["H", 0.6667, 0.1667, 0.2317], ["H", 0.8333, 0.5, 0.2317], ["H", 0.0, 0.8333, 0.2317], ["H", 1.0, 0.3333, 0.2317], ["O", 0.038, 0.0068, 0.6318], ["Y", 0.5056, 0.8335, 0.5963], ["O", 0.6205, 0.1661, 0.7074], ["O", 0.2865, 0.2818, 0.7884], ["O", 0.1996, 0.7872, 0.7958], ["O", 0.5315, 0.8557, 0.6833], ["Y", 0.2334, 0.997, 0.8798], ["O", 0.8388, 0.1832, 0.5746], ["O", 0.5592, 0.9898, 0.6267], ["O", 0.1204, 0.7919, 0.9664], ["O", 0.1945, 0.5027, 0.7439], ["O", 0.3786, 0.9469, 0.8578], ["O", 0.9179, 0.3549, 0.7776], ["Sr", 0.2098, 0.6477, 0.8403], ["Y", 0.523, 0.6073, 0.879], ["Y", 0.564, 0.9634, 0.8779], ["O", 0.9946, 0.2176, 0.9167], ["O", 0.6849, 0.8516, 0.5767], ["Sr", 0.1111, 0.621, 0.7126], ["O", 0.5158, 0.4226, 0.6859], ["O", 0.9427, 0.5101, 0.9044], ["Y", 0.2215, 0.9888, 0.9464], ["O", 0.1371, 0.835, 0.9078], ["O", 0.8567, 0.2553, 0.6311], ["Sr", 0.0075, 0.1871, 0.6038], ["Y", 0.6995, 0.4048, 0.6985], ["Sr", 0.861, 0.8312, 0.6019], ["Y", 0.8144, 0.901, 0.856], ["Y", 0.6841, 0.9326, 0.7157], ["O", 0.7949, 0.8187, 0.8191], ["O", 0.139, 0.6483, 0.6396], ["Sr", 0.4411, 0.6487, 0.7595], ["Sr", 0.0078, 0.8089, 0.8178], ["O", 0.758, 0.6237, 0.6326], ["Sr", 0.0728, 0.2439, 0.7626], ["O", 0.6328, 0.7317, 0.728], ["O", 0.4538, 0.6706, 0.6268], ["Y", 0.3784, 0.0829, 0.7068], ["O", 0.7998, 0.0788, 0.7486], ["Sr", 0.6477, 0.6814, 0.6768], ["O", 0.5069, 0.495, 0.9649], ["Y", 0.9426, 0.6816, 0.8842], ["O", 0.7854, 0.116, 0.9639], ["Sr", 0.8719, 0.9923, 0.9347], ["O", 0.9652, 0.1296, 0.8018], ["O", 0.3277, 0.2013, 0.7346], ["Y", 0.8016, 0.9406, 0.783], ["Sr", 0.4455, 0.9531, 0.8049], ["O", 0.2565, 0.0844, 0.6749], ["Y", 0.229, 0.3589, 0.8222], ["O", 0.0332, 0.4654, 0.9659], ["Sr", 0.8638, 0.2474, 0.8199], ["Y", 0.6882, 0.1757, 0.6002], ["O", 0.1851, 0.3776, 0.6288], ["Sr", 0.1437, 0.8935, 0.7564], ["O", 0.8446, 0.6405, 0.5763], ["O", 0.6665, 0.8327, 0.9626], ["O", 0.0403, 0.0124, 0.963], ["O", 0.6839, 0.405, 0.7402], ["Sr", 0.7006, 0.087, 0.664], ["Y", 0.7761, 0.6456, 0.7441], ["O", 0.6388, 0.118, 0.9107], ["O", 0.0004, 0.6465, 0.8477], ["Y", 0.3619, 0.7339, 0.6568], ["Sr", 0.9311, 0.3034, 0.8818], ["O", 0.5238, 0.5348, 0.574], ["Sr", 0.3406, 0.31, 0.6533], ["O", 0.8161, 0.6379, 0.7007], ["O", 0.2533, 0.5579, 0.6816], ["O", 0.5101, 0.0135, 0.5754], ["O", 0.4294, 0.9938, 0.9643], ["Sr", 0.2146, 0.2908, 0.9333], ["O", 0.8239, 0.9557, 0.6849], ["Y", 0.4981, 0.651, 0.9425], ["O", 0.2539, 0.8749, 0.7189], ["Sr", 0.9457, 0.6619, 0.6598], ["O", 0.5651, 0.7883, 0.8558], ["O", 0.571, 0.8466, 0.7879], ["O", 0.3427, 0.6699, 0.9626], ["O", 0.4257, 0.3252, 0.6115], ["Y", 0.6445, 0.4841, 0.5996], ["Sr", 0.552, 0.6478, 0.8145], ["Y", 0.3404, 0.4801, 0.5995], ["O", 0.3277, 0.1935, 0.9652], ["O", 0.1729, 0.3482, 0.5738], ["Sr", 0.5176, 0.3258, 0.9354], ["O", 0.6838, 0.3423, 0.9641], ["Sr", 0.8478, 0.3224, 0.9384], ["O", 0.3192, 0.6568, 0.5766], ["Y", 0.47, 0.3135, 0.7672], ["Y", 0.5842, 0.9809, 0.9432], ["O", 0.2689, 0.5485, 0.8018], ["Y", 0.0403, 0.0459, 0.6721], ["Y", 0.7288, 0.2385, 0.7528], ["O", 0.072, 0.3866, 0.8436], ["O", 0.672, 0.3335, 0.5768], ["O", 0.5804, 0.5447, 0.7722], ["Sr", 0.2389, 0.0499, 0.6019], ["O", 0.032, 0.9271, 0.8612], ["O", 0.042, 0.0211, 0.5755], ["Y", 0.0592, 0.4077, 0.6577], ["O", 0.4214, 0.4873, 0.913], ["O", 0.5395, 0.8171, 0.9115], ["Sr", 0.1454, 0.6485, 0.9361], ["O", 0.9081, 0.4495, 0.6811], ["Y", 0.0986, 0.5642, 0.7757], ["Sr", 0.089, 0.6189, 0.5947], ["O", 0.7706, 0.0803, 0.8586], ["O", 0.4113, 0.4725, 0.8468], ["O", 0.2904, 0.1362, 0.9121], ["O", 0.5549, 0.1704, 0.7792], ["O", 0.7519, 0.7068, 0.8818], ["O", 0.1777, 0.8415, 0.5777], ["Sr", 0.2961, 0.4025, 0.7088], ["O", 0.9115, 0.8504, 0.7646], ["O", 0.997, 0.6448, 0.7511], ["O", 0.1055, 0.2571, 0.6798]]}, "definitions": "The barrier for holes is the channel's valence edge less the insulator's, and that for electrons is the insulator's conduction edge less the channel's. By our own rule, the glass's valence edge passes over one filled level for every 20 anions, which in oxides usually puts it 0.2 to 0.7 eV under the highest, and with nitrogen can put it further. Its conduction edge passes over up to as many empty levels that are spread over fewer than ten atoms.", "run_times": ["r²SCAN and HSE06 on the channel's crystal (4 atoms): 11 s on 16 vCPUs (Intel Xeon).", "melt, quench and vibrations of the glass with PET-MAD, 6 runs (99 atoms): 1,031 to 2,502 s each on 4 vCPUs (AMD EPYC).", "r²SCAN relaxation of the glass in the DFT code, 6 runs (99 atoms): 324 to 626 s each on 16 vCPUs (AMD EPYC, Intel Xeon).", "levels of the glass in the DFT code, once with HSE06 and twice with dielectric-dependent PBE0, 6 runs (99 atoms): 222 to 485 s each on 16 vCPUs (AMD EPYC, Intel Xeon).", "melt and quench of the insulator on the channel with PET-MAD, 10 runs (285 atoms): 1,212 to 2,802 s each on 16 vCPUs (AMD EPYC).", "r²SCAN relaxation of the stack in the DFT code, 10 runs (375 atoms): 460 to 1,153 s each on 16 vCPUs (AMD EPYC, Intel Xeon)."]}